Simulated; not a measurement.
{"formula": "MgHf4Zn", "space_group": "P4/mmm", "property": "optical response and colour of a metal", "method": {"name": "r²SCAN", "program": "dft", "known_error": "In our tests on 21 metals, its reflectance near 633 nm missed the measured one by 4 percentage points in the median, but by 19 to 28 in copper, TiN and AuAl₂, and in an earlier test by 38 in VN."}, "notes": ["The spectrum is that of independent particles, without local fields or spin–orbit coupling. The free electrons' damping isn't calculated, but taken as 0.1 eV. The transitions between bands are smeared by 0.1 eV, and their lifetimes, which would smooth peaks and dips, are left out.", "A reflectance is a flat surface's at normal incidence, and the colour is that of its mirror reflection in daylight. They and ε are means over polarisations. The film is free-standing and has that mean ε, and the sunlight is AM1.5G. The sphere is far smaller than the wavelength, and a value for a range is a mean over photon energy. The dip is the lowest clear local minimum from 390 to 750 nm, and its place is only rough.", "The lowest plasmon is taken as the first energy at which ε₁ rises through zero with an ε₂ under 2, or under 5 if that zero is sharp. The strongest peak of energy loss can lie far higher. Over 8 eV ε₁ often grazes zero, so the plasmon can be many eV wide, and another zero could have counted. Its energy hasn't been tested against measurement."], "values": {"unscreened_plasma_energy_of_free_electrons_eV": 3.49, "least_unscreened_plasma_energy_over_polarisations_eV": 2.61, "polarisation_of_plasmon_and_onset": "across c", "lowest_plasmon_eV": 15.55, "interband_onset_eV": null, "reflectance_percent": {"450 nm": 52, "550 nm": 54, "633 nm": 56, "650 nm": 57}, "permittivity_at_633_nm": {"ε1": -1.7, "ε2": 23}, "dip_in_reflectance": {"wavelength_nm": 480, "reflectance_percent": 50}, "interband_ε2": {"0.5 eV": 40, "0.75 eV": 34, "1 eV": 23, "1.25 eV": 31, "1.5 eV": 27, "2 eV": 21, "3 eV": 19, "5 eV": 6.4}, "plasmonic_quality_−ε1/ε2_at_633_nm": 0.07, "colour_CIELAB": {"L*": 79, "a*": 0, "b*": 2, "C*": 2}, "sunlight_absorbed_by_an_opaque_piece_percent": 44, "daylight_through_a_10_nm_film_percent": 22, "width_of_hyperbolic_range_eV": 0.0, "absorption_of_a_small_sphere_in_water_um2_per_um3": {"400 to 700 nm": 13, "700 to 1350 nm": 4.3}, "mean_interband_ε2_from_800_to_2500_nm": 31}, "structure": {"cell": {"a": 3.189, "c": 12.385}, "sites": [["Mg", "1a", 0, 0, 0], ["Hf", "2g", 0, 0, 0.3558], ["Hf", "2h", 0.5, 0.5, 0.1883], ["Zn", "1d", 0.5, 0.5, 0.5]], "relaxed_in": "r²SCAN", "starting_structure": "a calculated one from the Alexandria database"}, "ground_state": {"method": "r²SCAN", "program": "dft", "energy_above_hull_meV_per_atom": 21, "magnetic_order": "none"}, "notes_on_the_results": {"notes": ["The free electrons' plasma energy is 3.49 eV (3.8 across c and 2.6 along c). The plasmon is given for light polarised across c, where the crystal conducts best. That polarisation's ε₁ first rises through zero at 0.84 eV, but with an ε₂ of 26 that is too damped to count as a plasmon. The lowest zero that is sharp, or has little loss, is the plasmon at 15.55 eV.", "Up to 8 eV, the mean ε₂ of the transitions between bands has local peaks of 42 at 0.6 eV, 31 at 1.3 eV and 8.3 at 5.6 eV. For light polarised across c, the ε₂ of the transitions between bands is already over 1 at 0.3 eV, the lowest energy that is looked at, so no onset is given. A clear window, in which it stays under 1 just above the plasmon, is looked for only where the plasmon lies under 5 eV.", "At 633 nm, by axis, ε is 2.5 + 19i across c and −10 + 31i along c. Depending on the polarisation, it reflects 50% across c and 67% along c, a contrast of 16 points by the unrounded values.", "Between 0.5 and 5 eV, a small sphere of it in water absorbs with its most prominent peak at 4.68 eV, where its cross-section for each volume is 78 μm² per μm³ and ε is −2.7 + 5.5i for the polarisation that absorbs most. The sphere's plasmon needs ε₁ near −3.5 and a small ε₂.", "From 1.80 eV to 2.61 eV, ε₁ is negative for one polarisation and positive for another, and that is the widest of several such stretches. But to count as hyperbolic it has to be larger in size than ε₂ in both, and no such range is 0.05 eV wide. Within that stretch it comes nearest at 2.12 eV, where ε is 5.5 + 20i across c and −6.6 + 20i along c."]}, "run_times": {"this_property": ["r²SCAN single point with independent-particle optics (6 atoms, 484 k-points, 242-point k-mesh for the optics, 121 bands, k·p interpolation between the k-points): 75 s on 4 vCPUs (AMD EPYC)."]}}